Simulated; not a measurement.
{"formula": "Sr6Pd2Au", "space_group": "P-31m", "property": "Bader charges", "method": {"name": "r²SCAN, with Bader's analysis of the density", "program": "our DFT code", "known_error": "In our tests on over 100 crystals, our DFT code's and VASP's mean charges of an element differed by 0.01 e in the median, and by about 0.3 e at most, in perchlorates, where our DFT code's match a calculation with all the electrons."}, "notes": ["A Bader charge is not an oxidation state: in a salt it's usually smaller, and in an alloy it also counts how the atoms share the space.", "Our own script averages the atoms' charges, and gives any maximum of the density on a bond between two like atoms of a non-metal or metalloid to those atoms.", "Electrons between the atoms, as in an electride, count as an atom's unless the density has a maximum there.", "The values leave out spin–orbit coupling."], "values": {"mean_charges_e": {"Sr": 1.11, "Pd": -2.1, "Au": -2.47}, "mean_basin_volumes_Å3": {"Sr": 30.3, "Pd": 52.2, "Au": 69.2}}, "structure": {"cell": {"a": 7.541, "c": 7.219}, "sites": [["Sr", "6k", 0.3369, 0, 0.2401], ["Pd", "2c", "1/3", "2/3", 0], ["Au", "1b", 0, 0, 0.5]], "relaxed_in": "r²SCAN", "starting_structure": "a calculated one from the Alexandria database"}, "ground_state": {"method": "r²SCAN", "program": "our DFT code", "energy_above_hull_meV_per_atom": 24, "magnetic_order": "none"}, "run_times": {"this_property": ["Our DFT code, r²SCAN single point with Bader charges (9 atoms, 7×7×7 k-mesh): 30 s on 4 vCPUs (AMD EPYC)."]}}